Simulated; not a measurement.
{"fragment": "HCO", "formula": "CHO", "face": "Mo₃Si(110)", "about": "Part of a network of reactions for the thermal atomic layer deposition of Mo3Si on itself. The slab was cut from the crystal at rev-vdW-DF2's lattice (a = 4.891 Å), and is 6.7 Å thick, with its lowest 44% of atoms held and Si outermost. In rev-vdW-DF2 it had the lowest surface energy of 15 endings of 5 low-index faces that aren't polar, each in its smallest cell, at chemical potentials midway between those of the film's equilibria with its two neighbouring solids. In rev-vdW-DF2's tests of this slab with Cl, CO and an adatom, a finer k-mesh than the energies' moved an energy of adsorption by up to 0.008 eV (0.5%), a wider cell (where the site was the same) by 0.005 eV (0.3%), and more held layers by 0.05 eV (3.1%), where the percentages are of those energies' mean size.", "method": "Plane-wave PAW DFT. rev-vdW-DF2 made the structures and vibrations, from starts that learned potentials proposed, and r²SCAN+rVV10, optB88-vdW and RPBE are single points on those structures. optB88-vdW is close kin to rev-vdW-DF2, so their agreement shows little, and RPBE has no dispersion, so it binds large fragments too weakly. A star marks what is adsorbed. Each fragment is alone in its cell on a clean face, where a film that grows is crowded and rough. Energies are electronic, with no zero-point energy unless they say so. The slab is Mo48Si24, with its lowest 32 atoms held, in a cell of 1.35 nm² by 22.5 Å, with a dipole correction. Its k-mesh is 2×2 shifted for structures and 3×3 shifted for energies, which are extrapolated from a Gaussian smearing of 0.2 eV. Each energy had a search for lower electronic states. rev-vdW-DF2's also tested for a magnet, and the other methods have spin only where it found one. Free molecules and solids were relaxed in rev-vdW-DF2 too, in cells and meshes of their own, and each method has one cutoff for them and the slab. Atoms count as bonded within 1.22 times the sum of their covalent radii plus 0.1 Å, and hollows of different stacking aren't told apart. Wavenumbers are with the slab held still, so by the reduced mass the stretch of a bond to one of its atoms is too low, by up to about half where that atom is much the lighter.", "search": "The learned potential PET-MAD relaxed 40 starts, which were made by docking it at random sites. It then tried 16 changes to the lowest. Another learned potential relaxed 96 more starts. DFT relaxed 5 of the proposed structures.", "known_errors": ["Against 9 binding energies of H, O and small molecules on Ru, Rh and Ir, derived from measurements, the mean absolute error was 0.33 eV (29% of the mean size) in rev-vdW-DF2, 0.49 (43%) in r²SCAN+rVV10, 0.33 (29%) in optB88-vdW and 0.29 (25%) in RPBE. In rev-vdW-DF2, all of them were too strong. RPBE's error is mostly that of NH₃ and two alkanes, which it binds too weakly or not at all. In rev-vdW-DF2, 7 differences between them of over 0.2 eV (0.61 on average) were 25% off, and 100% had the right sign. So rev-vdW-DF2 missed our pass mark (0.2 eV and 25%, with differences under 50% off and 85% right in sign). Trends between faces are barely tested. No measured case had a halogen, a precursor or a large ligand, or was on Mo or a compound.", "A random 75 early fragments were searched again, about three times as hard and from another seed. In rev-vdW-DF2 that found a state over 0.1 eV lower (3% of a mean formation energy) in 6 of them, by at most 0.8 eV. The larger ones among them had had about 50 to 65 starts on PET-MAD, where later ones have 112."], "first_starts_that_became_something_else_on_PET-MAD": {"CO* + H*": 3}, "formation_energy_eV": {"reaction": "CH4(g) + H2O(g) → HCO* + 2.5 H2(g)", "rev-vdW-DF2": 1.5, "r²SCAN+rVV10": 1.8, "optB88-vdW": 1.43, "RPBE": 2.18, "range": "0.75 eV, 43% of their mean size (0.37 eV without RPBE)", "signs": "agree"}, "in_rev-vdW-DF2": {"bonded": "C to 1 Mo and 1 Si; O to 1 Mo", "bonds_to_the_slab_Å": {"C1–Si(s)": [2.03], "C1–Mo(s)": [2.16], "O3–Mo(s)": [2.03]}, "own_bonds_Å": {"C1–H2": 1.11, "C1–O3": 1.36}, "bader_charge_e": -1.15, "bader_charges_e": {"C1": -0.16, "H2": 0.05, "O3": -1.04}, "work_function_eV": {"clean": 4.7, "with_it": 4.77}, "d_band_centre_of_the_bonded_atoms_when_clean_eV": -0.28, "largest_move_of_a_slab_atom_Å": 0.19, "wavenumbers_cm-1": "192 260 291 402 501 703 1017 1201 2913", "poses_and_their_eV_above_it_on_the_structures_mesh": [["C to 1 Mo and 1 Si; O to 1 Mo", 0.0], ["C to 1 Mo and 1 Si; O to 1 Mo", 0.03], ["C to 2 Mo and 1 Si; O to 1 Mo and 1 Si", 0.09], ["C to 2 Mo and 1 Si; O to 1 Mo", 0.11]], "structure_Å": "C1 0.00 0.00 1.27; H2 0.09 0.54 2.23; O3 -0.17 -1.34 1.41; Mo(s) -0.88 0.92 -0.48; Si(s) 1.60 0.20 0.03; Mo(s) -0.18 -2.10 -0.48"}, "run_times": ["a search for a fragment's poses with the learned potential PET-MAD (75 atoms): 129 s on 16 vCPUs (AMD EPYC).", "relaxations with a learned potential, and not DFT (75 atoms): 9 s on one shared H100.", "rev-vdW-DF2 relaxation of a slab, 6 runs (72 to 75 atoms): 31 to 131 s each on 16 vCPUs (AMD EPYC).", "rev-vdW-DF2 single point on a slab, with a search for lower electronic states, 3 runs (72 to 75 atoms): 19 to 352 s each on 16 vCPUs (AMD EPYC).", "r²SCAN+rVV10 single point on a slab, with a search for lower electronic states, 2 runs (72 to 75 atoms): 95 to 185 s each on 16 vCPUs (AMD EPYC).", "optB88-vdW single point on a slab, with a search for lower electronic states, 2 runs (72 to 75 atoms): 30 to 72 s each on 16 vCPUs (AMD EPYC).", "RPBE single point on a slab, with a search for lower electronic states, 2 runs (72 to 75 atoms): 39 to 60 s each on 16 vCPUs (AMD EPYC).", "rev-vdW-DF2 force constants of an adsorbate by finite differences in the DFT code (75 atoms): 356 s on 16 vCPUs (AMD EPYC)."]}